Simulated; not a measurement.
{"formula": "Cs2S2O6", "space_group": "P6_3mc", "property": "electronic permittivity and Born charges", "method": {"name": "HSE06 perturbation theory, with the ions held, on the structure from r²SCAN", "program": "dft", "known_error": "In our tests of HSE06 on 19 crystals without moments, the electronic permittivity was typically 2% from the measured one, and at worst 35% too low."}, "notes": ["The indices and the reflectance, at normal incidence, hold well below the gap and above the vibrations, and the polarisability is by Clausius and Mossotti's relation. A single permittivity is a mean over directions, and the single index and the reflectance follow from the mean electronic permittivity. The principal indices are listed lowest first, and the birefringence is their spread.", "Tensors have x along a and y in the plane of a and b, and a Born tensor is that of the atom at its site's listed position, with a row for each direction of the field. An element's sites are numbered in the structure's order.", "The structure's stability wasn't tested in HSE06.", "The remaining notes are on the crystal's structure and ground state.", "The gap in r²SCAN is typically 20 to 30% too narrow, by our tests."], "structure": {"cell": {"a": 6.349, "c": 11.672}, "sites": [["Cs", "2a", 0, 0, 0], ["Cs", "2b", "1/3", "2/3", 0.2395], ["S", "2b", "1/3", "2/3", 0.7207], ["S", "2b", "1/3", "2/3", 0.9053], ["O", "6c", 0.2044, 0.7956, 0.6909], ["O", "6c", 0.4619, 0.5381, 0.9376]], "relaxed_in": "r²SCAN", "starting_structure": "a measured one from the Crystallography Open Database"}, "values": {"electronic_permittivity": 2.3, "refractive_index": 1.51, "principal_refractive_indices": [1.51, 1.51, 1.526], "birefringence": 0.016, "reflectance_below_the_gap": 0.042, "electronic_polarisability_Å3_per_formula_unit": 14.7, "electronic_permittivity_tensor": [[2.28, 0, 0], [0, 2.28, 0], [0, 0, 2.33]], "born_charges_e": [{"site": "Cs1", "mean": 1.38, "tensor": [[1.45, 0, 0], [0, 1.45, 0], [0, 0, 1.22]]}, {"site": "Cs2", "mean": 1.31, "tensor": [[1.39, 0, 0], [0, 1.39, 0], [0, 0, 1.14]]}, {"site": "S1", "mean": 2.69, "tensor": [[2.78, 0, 0], [0, 2.78, 0], [0, 0, 2.52]]}, {"site": "S2", "mean": 2.6, "tensor": [[2.67, 0, 0], [0, 2.67, 0], [0, 0, 2.44]]}, {"site": "O1", "mean": -1.34, "tensor": [[-1.62, 0.36, -0.37], [0.36, -1.21, 0.21], [-0.55, 0.32, -1.2]]}, {"site": "O2", "mean": -1.32, "tensor": [[-1.57, 0.37, -0.25], [0.37, -1.14, 0.14], [-0.44, 0.25, -1.24]]}]}, "measured": ["Measured: refractive index 1.523 (at 589 nm, in the basal plane)."], "ground_state": {"method": "r²SCAN", "program": "dft", "energy_above_hull_meV_per_atom": 18, "magnetic_order": "none"}, "run_times": {"this_property": ["HSE06 single point (20 atoms, 18 k-points): 16 s on 16 vCPUs (AMD EPYC).", "HSE06 DFPT permittivity and Born charges with their ground state (20 atoms, 18 k-points, further k-points of its own for the field's response): 47 s on 32 vCPUs (AMD EPYC).", "Together these used 29 vCPU-minutes."]}}